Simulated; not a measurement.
{"formula": "V2N", "space_group": "P-31m", "property": "surface energy and work function", "of": {"face": "(1 0 -1 0)", "termination": "half a plane of V2N, with V2N at 1.42 Å beneath it as cut"}, "method": {"name": "r²SCAN on a slab", "program": "dft", "known_error": "In our r²SCAN tests, work functions were 0.2 eV too low on average and up to 0.7 (37 faces of 16 crystals), and five elements' mean surface energies within 21% of measurement; compounds' are untested."}, "notes": ["The surface stress is rough: in our test on one face of a metal, it went from 0.8 to 1.9 N/m with the mesh and the thickness.", "The cut leaves half of one plane on each side, and a face that ends in a whole plane can have very different values.", "The cut breaks 59.0 V–V (2.76 to 2.85 Å) and 18.2 V–N (1.98 Å) bonds per nm², for the two new faces together.", "The slab is bare and stoichiometric. A learned potential (PET-OMat) chose its cut and starting positions, from which r²SCAN relaxed it. A reconstruction may have been missed, and no other thickness was tried."], "structure": {"cell": {"a": 4.874, "c": 4.519}, "sites": [["V", "6k", 0.3371, 0, 0.2455], ["N", "1a", 0, 0, 0], ["N", "2d", "1/3", "2/3", 0.5]], "relaxed_in": "r²SCAN", "starting_structure": "a calculated one from the Materials Project", "slab": {"atoms": 54, "thickness_A": 12.7, "surface_cell": {"a": 4.87, "b": 9.04, "gamma": 90.0}}}, "values": {"surface_energy_J_per_m2": 3.02, "work_function_eV": 3.37, "tensile_surface_stress_averaged_over_directions_N_per_m": 0.5, "outer_atoms_move_out_from_slab_middle_A": {"V": -0.26, "N": -0.02}}, "ground_state": {"method": "r²SCAN", "program": "dft", "energy_above_hull_meV_per_atom": 0, "magnetic_order": "none"}, "notes_on_the_results": {"notes": ["Another cut of this face gives 3.11 J/m², as the mean of its two sides."]}, "run_times": {"this_property": ["The learned potential PET-OMat, first guess at the structure, which DFT may not use (9 atoms): 8 s on 4 vCPUs (Intel Xeon).", "The learned potential PET-OMat, screening and relaxations of candidate slabs, 3 runs (at most 112 atoms): from 68 s (1 face) to 4.1 min (12 faces) on 16 vCPUs (AMD EPYC), summing to 6.5 min.", "r²SCAN relaxation in a fixed cell, 4 runs (cell with vacuum): from 20 s to 85 s (both of those: 27 atoms, 64 k-points, 5 steps) on 16 vCPUs, summing to 3.1 min.", "r²SCAN relaxation in a fixed cell, 2 runs (cell with vacuum): 6 s (54 atoms, 32 k-points, 7 steps) and 7 s (90 atoms, 18 k-points, 6 steps) on one H100 GPU.", "r²SCAN single point, 3 runs: from 25 s (9 atoms, 2,160 k-points) to 3.2 min (45 atoms, 81 k-points, cell with vacuum) on 4 vCPUs, summing to 5.3 min.", "r²SCAN single point, 6 runs: from 29 s (27 atoms, 144 k-points, cell with vacuum) to 5.0 min (90 atoms, 45 k-points, cell with vacuum) on 16 vCPUs, summing to 9.6 min.", "r²SCAN single point (9 atoms, 2,511 k-points): 60 s on 4 vCPUs (Intel Xeon Platinum 8488C).", "r²SCAN single point (18 atoms, 1,395 k-points): 98 s on 16 vCPUs (AMD EPYC).", "Together these used 6.0 vCPU-hours and 13 s of an H100.", "These runs were for 6 cuts of its faces together."]}}